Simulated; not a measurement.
{"formula": "Ba2VN3", "space_group": "Cmce", "property": "point defect", "of": {"defect": "interstitial H"}, "method": {"name": "HSE06 supercell at one k-point, with the atoms held where r²SCAN left them after a search in PBEsol, and corrected for its size", "program": "VASP 6.6.1, with our DFT code for the band gap and the permittivities, and pydefect 0.10.1 for the correction", "known_error": "Hydrogen's levels were 0.09 eV from measured ones on average in eight semiconductors."}, "notes": ["Charges from +1 to −1 were calculated, in a supercell of 72 atoms whose images lie 10.6 Å apart. There, at one mean-value k-point, away from Γ, VASP relaxed eleven defect structures with PBEsol, and then, with r²SCAN, the best at each charge that the defect held. A relaxation stops, often at its first step in the second functional, once it is predicted to gain under 4 meV more in the first or 8 meV in the second, and that gain is counted. One that runs out of steps may have up to 50 meV left. The size correction (after Kumagai and Oba) uses a static permittivity of 18 to 26 by axis.", "Only its likeliest places were calculated, so a lower one may have been missed. Only the nearest neighbours are listed, so longer bonds may be left out.", "The remaining notes are on the crystal's structure and ground state.", "The gap in r²SCAN is typically 20 to 30% too narrow, by our tests."], "caution": "Some of these results are doubtful; see the notes after them.", "structure": {"cell": {"a": 5.885, "b": 11.576, "c": 12.998}, "sites": [["Ba", "8f", 0, 0.0558, 0.1456], ["Ba", "8f", 0, 0.1411, 0.5775], ["V", "8f", 0, 0.245, 0.3321], ["N", "8e", 0.25, 0.277, 0.25], ["N", "8f", 0, 0.0961, 0.3658], ["N", "8f", 0, 0.1665, 0.9426]], "relaxed_in": "r²SCAN", "starting_structure": "a calculated one from the Materials Project"}, "values": {"host_band_gap_eV": 2.4, "stable_charges": [1, -1], "further_charges_may_be_stable": true, "transition_levels": [{"charges": "+1/-1", "above_valence_band_eV": 1.95, "below_conduction_band_eV": 0.46}]}, "ground_state": {"method": "r²SCAN", "program": "our DFT code", "energy_above_hull_meV_per_atom": 0, "magnetic_order": "none"}, "notes_on_the_results": {"notes": ["VASP then ran HSE06 on four of the defect's structures and on the perfect cell, with the atoms held. Those are the states that were stable in r²SCAN or might become so, and the hybrid hasn't tested any other charge. The valence-band top is the perfect cell's highest level, moved by r²SCAN's step from its k-point to the true top, and the gap of 2.4 eV is HSE06's by our DFT code.", "As the Fermi level rises through the gap, the defect's charge goes from +1 to −1. (+1/−1) lies 1.95 eV above the valence-band top and 0.46 eV below the conduction-band bottom. It takes more than one electron at once, but there the charge 0 lies 0.09 eV higher, so near that a negative U isn't shown.", "Counting from the valence-band top, the study from r²SCAN's energies, in the same gap, has (+1/−1) at 1.91 eV.", "At a charge of +1, it has 1 N at 1.04 Å. At a charge of −1, it has 4 Ba at 2.40 Å and 4 N at 2.65 to 2.77 Å.", "HSE06 often makes so wide a gap too narrow, by a few tenths of an eV or, in the widest, by over 2 eV, so levels may lie further from one edge or both than is given, and one just inside the true gap may be missed.", "The remaining notes are on the crystal's structure and ground state.", "Learned potentials relaxed some other structures of this formula and put them higher, and DFT didn't calculate them, so one may still be lower."]}, "run_times": {"this_property": ["Our DFT code, r²SCAN single point (24 atoms, 24 k-points): 13 s on 4 vCPUs (AMD EPYC).", "Our DFT code, HSE06 single point with band energies (24 atoms, 24 k-points, bands at 1 k-point): 3.1 min on 16 vCPUs (AMD EPYC).", "Our DFT code, r²SCAN single point with band energies (24 atoms, 75 k-points, bands at 4 k-points): 8 s on 16 vCPUs (AMD EPYC).", "Our DFT code, r²SCAN DFPT Γ-point phonons, permittivity and Born charges with their ground state (24 atoms, 48 k-points, further k-points of its own for the field's response): 1.9 min on 16 vCPUs (AMD EPYC).", "pydefect, finite-size charge corrections, 16 runs: 2 to 3 s each on 4 vCPUs, summing to 34 s.", "Its runs, timed or not, include those on the perfect crystal, and the semilocal search for the defect's structures."]}}